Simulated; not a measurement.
{"formula": "K4SnO4", "space_group": "P-1", "property": "point defect", "of": {"defect": "interstitial Sn"}, "method": {"name": "r²SCAN supercell at one k-point, searched from several starting structures in PBEsol, corrected for its size, and set against HSE06's band edges", "program": "VASP 6.6.1, with our DFT code for the band edges and the permittivity, and pydefect 0.10.1 for the correction"}, "notes": ["Charges from +4 to 0 were calculated, in a supercell of 54 atoms whose images lie 10.7 Å apart. There, at one mean-value k-point, away from Γ, VASP relaxed 18 defect structures with PBEsol, and then, with r²SCAN, the best at each charge that the defect held. A relaxation stops, often at its first step in the second functional, once it is predicted to gain under 4 meV more in the first or 8 meV in the second, and that gain is counted. One that runs out of steps may have up to 50 meV left. The size correction (after Kumagai and Oba) uses a static permittivity of 6.7 to 8.1 by axis.", "Each charge's spin was chosen at a k-point that splits degenerate levels, and in PBEsol unless another came close there, so a higher one may be the true one. Only its likeliest places were calculated, so a lower one may have been missed. Only the nearest neighbours are listed, so longer bonds may be left out.", "The remaining notes are on the crystal's structure and ground state.", "The gap in r²SCAN is typically 20 to 30% too narrow, by our tests."], "caution": "Some of these results are doubtful; see the notes after them.", "values": {"stable_charges": null, "transition_levels": null, "formation_energy_with_fermi_level_at_valence_band_top_eV": null, "formation_energy_with_fermi_level_in_mid_gap_eV": null}, "structure": {"cell": {"a": 6.502, "b": 6.516, "c": 9.736, "alpha": 71.77, "beta": 79.76, "gamma": 67.15}, "sites": [["K", "2i", 0.2224, 0.4604, 0.1157], ["K", "2i", 0.2417, 0.2622, 0.5258], ["K", "2i", 0.2573, 0.9129, 0.3314], ["K", "2i", 0.2746, 0.0112, 0.9409], ["Sn", "2i", 0.2785, 0.6549, 0.7467], ["O", "2i", 0.0327, 0.7964, 0.8787], ["O", "2i", 0.1324, 0.66, 0.585], ["O", "2i", 0.4641, 0.3419, 0.8544], ["O", "2i", 0.4679, 0.8468, 0.6921]], "relaxed_in": "r²SCAN", "starting_structure": "a measured one from the Crystallography Open Database"}, "ground_state": {"method": "r²SCAN", "program": "our DFT code", "energy_above_hull_meV_per_atom": 0, "magnetic_order": "none"}, "notes_on_the_results": {"notes": ["The band edges are HSE06's, by our DFT code, 4.0 eV apart. Aligned by the mean electrostatic potential, HSE06's valence-band top lies 0.77 eV below r²SCAN's, and its conduction-band bottom 0.29 eV above r²SCAN's, whose gap is 2.96 eV with the supercell's settings. These values leave out spin–orbit coupling, which hardly changes the ground state's gap. Unless it is said below, a deep level stays put while those edges move, so its depth changes by that edge's shift.", "The defect's levels aren't settled, since at a charge of +4, +3 and +2 the whole cell rearranged. Started from the same rearrangement, the perfect supercell gains nothing that matters in PBEsol, so the rearrangement is the defect's own, and reaches too far for this cell.", "The study goes on without counting those runs of the defect, so none of the numbers below is settled. That leaves no calculated state at a charge of +4 and +3, though one there may be stable. It may lie far lower, so any formation energy below may be far too high, and any charge beyond those that were calculated is a guess. As the Fermi level rises through the gap, the defect's charge goes from +2 to +1, then 0. (+2/+1) lies 2.24 eV above the valence-band top and 1.77 eV below the conduction-band bottom. (+1/0) lies 2.61 eV above the valence-band top and 1.40 eV below the conduction-band bottom.", "At a charge of +2, it has 3 O at 2.12 to 2.19 Å, and 2 K atoms have moved 0.9 to 1.0 Å away from it. At a charge of +1, with one unpaired electron and 83% of the atoms' spin on two O and one Sn, it has 3 O at 2.06 to 2.15 Å, and one K atom has moved 1.3 Å away from it. At a charge of 0, it has 3 O at 1.99 to 2.12 Å, and one O atom has moved 2.0 Å off its site.", "Formation energy, not settled: 2.12 eV with the Fermi level in mid-gap (−1.89 eV at the valence-band top and 2.95 eV at the conduction-band bottom), under the conditions of growth that favour the defect most, with a chemical potential, counted from the element at 0 K, of −0.50 eV for Sn, in equilibrium with solid K₂SnO₂ (structure by analogy). Under the conditions that favour it least, it costs 5.14 eV more. Where the energy is below zero, the defect would form until it had moved the Fermi level.", "At a charge of +1 the defect can capture a hole from the valence-band top, which frees 2.24 eV. Its luminescence isn't settled, since its levels aren't, so these numbers are only for information. The atoms then rearrange, by 52.7 amu^½ Å in mass-weighted distance, and give 1.65 eV to phonons, so the emission peaks at 0.59 eV. Of that relaxation, 0.38 eV is the correction for the cell's size, mostly for the ions' polarisation beyond it. The motion and its forces are only those within the cell. An atom moves by 1.5 Å or more, so that distance is too long if a like site lies nearer. By the forces that set off that motion, the phonons' mean energy is 30 meV, and so the Huang–Rhys factor is 54. That makes the band 0.53 eV wide at half its height in the cold, and 0.72 eV at 300 K. The two states' parabolas cross 0.05 eV up, which is the classical barrier to capture without light. Any error in HSE06's gap passes into these energies.", "At a charge of +4, +3, +2 and 0 at least one starting structure didn't settle, or rearranged the whole cell, and is left out. No run was made at a negative charge, since the search stops where PBEsol shows no level of the defect's own for more electrons, so such a state isn't ruled out.", "These further numbers aren't settled. States at a charge of +4, +3 and +2 aren't counted, since the whole cell rearranged. If they are counted, then by r²SCAN's own states, at +4, +3, +2, +1 and 0, (+4/+2) lies 1.83 eV above the valence-band top, (+2/0) lies 1.11 eV below the conduction-band bottom and the uncounted state at a charge of +3 misses being stable by 1.70 eV. The formation energy in mid-gap is then 1.17 eV, under the conditions of growth that favour the defect most."], "on_the_method": {"known_error": "This sort of defect wasn't checked systematically, but donors' levels deeper than 0.1 eV were 0.4 eV from measured ones on average, and anion vacancies' 0.6 eV; formation energies were 0.5 eV off for Schottky and Frenkel pairs, nearly all in halides, and a like calculation of neutral oxygen vacancies was 0.8 eV off."}}, "run_times": {"this_property": ["Our DFT code, r²SCAN single point (18 atoms, 32 k-points): 11 s on 4 vCPUs (AMD EPYC 9R14).", "Our DFT code, HSE06 single point with band energies (18 atoms, 32 k-points, bands at 1 k-point): 6.8 min on 16 vCPUs (AMD EPYC).", "Our DFT code, r²SCAN single point with band energies (18 atoms, 60 k-points, bands at 4 k-points): 9 s on 16 vCPUs (AMD EPYC).", "Our DFT code, r²SCAN DFPT Γ-point phonons, permittivity and Born charges with their ground state (18 atoms, 32 k-points, further k-points of its own for the field's response): 52 s on 16 vCPUs (AMD EPYC).", "pydefect, finite-size charge corrections, 21 runs: 2 to 3 s each on 4 vCPUs (Intel Xeon), summing to 43 s.", "Its runs, timed or not, include those on the perfect crystal, and any on an element, but not those behind its hull of competing phases."]}}